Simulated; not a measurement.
{"compound": "Mo(C8H10)(CO)3", "formula": "C11H10MoO3", "g_per_mol": 286.1, "ligands_with_charges_guessed_from_their_bond_lengths": {"C8H10": "Cc1cccc(C)c1, bound by 6 C in the start", "CO": "[C-]#[O+], bound by 1 C in the start"}, "crystal": "This packing is hypothetical. The start is the measured structure of Cr(C8H10)(CO)3 (at 100 K, Zeller et al., 2004, doi:10.1107/S1600536804005902; COD 2203490), with its Cr replaced by Mo. A real crystal of the compound, if there is one, may pack or join in another way, which would probably make it less volatile. As it's used here, it's in P2_1/m and is made of molecules, with 2 C11H10MoO3 in a primitive cell.", "method": "Plane-wave PAW DFT in VASP 6.6.1, at 520 eV, without spin–orbit coupling. rev-vdW-DF2 relaxed the crystal, with its cell and in its starting symmetry unless a mode at Γ proved clearly unstable, and the free molecule. r²SCAN-D4, r²SCAN+rVV10 and, in all but the dearest crystals, PBE0-D4 are single points on those structures. The compound is taken to stay this crystal and to evaporate whole: melting, other crystal forms, the loss of a ligand and decomposition weren't calculated, so a value doesn't show that it can be sublimed. Each molecule is in a cube that keeps it over 9 Å from its images, with a dipole correction. The crystal's k-mesh is 3×3×2 for its energies, in a primitive cell of 6.1×7.0×12.8 Å. PBE0's exact exchange is cut off at 7 Å in both phases. No larger or smaller molecule was tried in the vapour. Every method shares rev-vdW-DF2's harmonic vibrations. The crystal has no thermal expansion or disorder, which overstates the entropy of sublimation and the pressure. The gas is ideal, with one conformer and any mirror image. Above its melting point the real pressure is the liquid's, which is lower. The vibrations come from finite differences, of 0.015 Å in the gas and 0.015 Å in the crystal, in a cell of 200 atoms at one k-point, with Phonopy and no dipole–dipole correction. Imaginary modes count as real, and none as under 8 cm⁻¹. By our own approximation, each group that can turn has a weak further spring, so that its entropy tends to a free rotor's and doesn't grow without limit.", "known_errors": ["In a check against measurements, rev-vdW-DF2 met our marks for enthalpies and temperatures, but missed our mark for changes between like compounds. They're mostly halides, carbonyls, cyclopentadienyls and β-diketonates, with no amide or alkoxide. Some vibrations, single points and gases' shapes were redone after its first scores.", "On 69 measured crystals the enthalpy's mean error was 13% in rev-vdW-DF2, 13% in r²SCAN-D4, 19% in r²SCAN+rVV10 and 11% in PBE0-D4, with biases of +8%, +3%, +17% and +3%. Part of that is the measurements', as two of one compound differ by 13% on average, in the 39 that have several. In rev-vdW-DF2 the change between 92 like pairs was off by 14 kJ/mol (81% of its mean size), with the right sign in 40 of the 53 changes of 10 kJ/mol or more.", "On 29, the kelvins at which a measured pressure is reached were off by 8%, 12%, 8% and 12%, in that order of methods, and the pressures by a mean 1.0, 1.6, 1.0 and 1.7 powers of ten. For the 16 metal-organics, hypothetical packings included, log10 of the calculated pressure over the measured one averaged +1.2, +1.9, +0.1 and +2.4, and 9 M(acac)3's entropies of sublimation were 12 to 20% too high, which r²SCAN+rVV10's high enthalpies offset.", "Hypothetical packings were off by 24% in 25 enthalpies and 15% in 6 temperatures, in rev-vdW-DF2. The worst temperature, ZrBr4's, was off by -44%.", "A second DFT program, our DFT code, repeated 44 early crystals' static energies on the same structures. It differed by a mean 1.5% in r²SCAN+rVV10, but was always lower in rev-vdW-DF2: by 4 to 7% for compounds with carbon, and by up to 18% for halides.", "In small crystals, 680 eV (six tested) or finer grids (five) moved the static energies by 0.6% at most. Another 3 Å on the least vacuum and the mesh's least repeat (eleven) moved them by up to 0.3%, or 2% in SbI3. A larger cell for the vibrations moved six crystals' entropies by up to 1.6%, and their lowest optical modes by up to 7%, but in 39 whose first cell had forces of over 0.04 eV/Å it moved the entropy by up to 6%, and in 17 of those a low mode by 10 to 58%. ", "For a random 30 early molecules of over 35 atoms, a longer search of the gas's shapes, from another seed, gained at most 0.6 kJ/mol (0.3% of the static energy). "], "spin": {"net_unpaired_electrons": "0", "about": "No other spin of the crystal's own molecule was calculated."}, "sublimation": [{"change": "Mo(C8H10)(CO)3, crystal → Mo(C8H10)(CO)3, gas", "static_energy_kJ_per_mol": {"rev-vdW-DF2": 110.3, "r²SCAN-D4": 105.3, "r²SCAN+rVV10": 117.5, "PBE0-D4": 104.8, "range": "12.7 kJ/mol, 12% of their mean size"}, "enthalpy_at_298_K_kJ_per_mol": {"rev-vdW-DF2": 104.4, "r²SCAN-D4": 99.3, "r²SCAN+rVV10": 111.5, "PBE0-D4": 98.9, "range": "12.6 kJ/mol, 12% of their mean size"}, "entropy_at_298_K_and_1_bar_J_per_mol_K": 209, "zero_point_change_kJ_per_mol": -3.9}], "vapour_pressure_over_the_crystal": {"°C": [25, 75, 125, 175], "log10_Pa": {"r²SCAN-D4": [-1.5, 1.0, 2.8, 4.3], "r²SCAN+rVV10": [-3.6, -0.8, 1.2, 2.8], "PBE0-D4": [-1.4, 1.1, 2.9, 4.3]}, "K_at_which_it_is_133_Pa_(1_Torr)": {"rev-vdW-DF2": 397, "r²SCAN-D4": 377, "r²SCAN+rVV10": 424, "PBE0-D4": 375, "range": "49 K, 12% of their mean size"}}, "parts_of_the_first_static_energy_kJ_per_mol": {"parting_the_rigid_molecules_in_rev-vdW-DF2": 113.7, "their_relaxing_in_the_gas_in_rev-vdW-DF2": -3.4, "the_D4_term_of_r²SCAN-D4": 52.8, "the_D4_term_of_PBE0-D4": 88.5}, "in_rev-vdW-DF2": {"mean_bonds_Å": {"relaxed_crystal": {"Mo–C": 2.248}, "gas": {"Mo–C": 2.234}}, "crystal": {"density_g_per_cm3": 1.758, "short_contacts_between_molecules_Å": {"O···H": 2.34, "C···H": 2.62, "O···C": 3.14, "Mo···C": 4.19}, "lowest_optical_modes_at_Γ_cm-1": "27 28 31 35 38 45 58 67 73 75 77 85", "space_group": "P2_1/m", "hall_symbol": "-P 2yb", "cell_Å_and_degrees": [6.124, 12.817, 6.993, 90.0, 99.97, 90.0], "fractional_sites": "Mo 0.0725 0.2500 0.4914; O 0.3709 0.0856 0.3286; O 0.7387 0.2500 0.0977; C 0.2545 0.1470 0.3864; C 0.8691 0.2500 0.2423; C 0.2201 0.0518 0.8390; C 0.7632 0.2500 0.6534; C 0.8730 0.1538 0.6994; C 0.2099 0.2500 0.8355; C 0.1003 0.1530 0.7884; H 0.1957 0.0262 0.9844; H 0.3994 0.0604 0.8433; H 0.1578 0.9899 0.7346; H 0.5900 0.2500 0.5821; H 0.7847 0.0806 0.6626; H 0.3835 0.2500 0.9064"}, "gas": {"Mo(C8H10)(CO)3": {"search": "The learned potential OrbMol-v2 relaxed 32 shaken starts, with any groups turned, and no other isomer tried. DFT relaxed the shape that it has in the crystal's start, and the potential's lowest. They ended within 0.3 kJ/mol. One ring was then turned halfway to its next atom and it was relaxed again, which gained under 0.3 kJ/mol, if anything.", "ligand_atoms_at_bonding_distance": "Mo has 9 C", "dipole_D": 6.87, "symmetry_within_0.3_Å": {"symmetry_number": 1}, "lowest_modes_cm-1": "15 72 72 76 79 83 137 138 167 178 252 293", "structure_Å": "Mo 0.209 0.143 0.139; O 1.756 1.740 -2.076; O 2.627 -1.854 0.291; O 1.658 1.912 2.293; C 1.205 1.143 -1.233; C 1.745 -1.086 0.235; C 1.135 1.250 1.481; C -1.909 0.977 -2.523; C -0.901 -3.179 0.214; C -1.828 0.393 1.270; C -1.990 1.036 0.016; C -1.501 -0.985 1.346; C -1.407 -1.068 -1.104; C -1.743 0.314 -1.185; C -1.250 -1.719 0.153; H -2.951 0.872 -2.868; H -1.253 0.521 -3.278; H -1.677 2.050 -2.466; H -1.822 -3.785 0.200; H -0.284 -3.477 -0.645; H -0.352 -3.418 1.135; H -1.975 0.963 2.189; H -2.255 2.092 -0.030; H -1.392 -1.470 2.316; H -1.225 -1.629 -2.023"}}}, "run_times": ["r²SCAN single point on a molecule, to choose its spin, in VASP (25 atoms): 69 s on 16 vCPUs (Intel Xeon).", "rev-vdW-DF2 relaxation of a crystal and its cell in VASP (50 atoms): 783 s on 16 vCPUs (AMD EPYC).", "rev-vdW-DF2 force constants of a crystal by finite differences in VASP, 3 runs (200 atoms): 3,229 to 5,444 s each on 16 vCPUs (AMD EPYC).", "phonons and free energies from the force constants, in Phonopy (50 atoms): 2 s on 4 vCPUs (Intel Xeon).", "single points on a crystal, up to r²SCAN+rVV10, in VASP (50 atoms): 193 s on 16 vCPUs (AMD EPYC).", "single points on a crystal, up to PBE0, in VASP (50 atoms): 2,873 s on 16 vCPUs (AMD EPYC).", "rev-vdW-DF2 single point on a molecule in its crystal's shape, in VASP (25 atoms): 124 s on 16 vCPUs (AMD EPYC).", "a search of a molecule's shapes, with the learned potential OrbMol-v2 (25 atoms): 101 s on 8 vCPUs (AMD EPYC).", "rev-vdW-DF2 relaxation of a molecule in VASP, 3 runs (25 atoms): 1,214 to 2,118 s each on 16 vCPUs (AMD EPYC, Intel Xeon).", "rev-vdW-DF2 force constants of a molecule by finite differences in VASP, 2 runs (25 atoms): 1,523 to 2,579 s each on 16 vCPUs (AMD EPYC).", "single points on a molecule, up to r²SCAN+rVV10, in VASP (25 atoms): 293 s on 16 vCPUs (AMD EPYC).", "single points on a molecule, up to PBE0, in VASP (25 atoms): 192 s on 16 vCPUs (AMD EPYC)."]}